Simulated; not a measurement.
{"case": "F as an interstitial at the interface of NiSi(001) on Si(001)", "method": "The results below are calculated by density functional theory, and not measured. Each follows the name of its functional. The learned potential PET-MAD relaxed 354 starting structures. From its lowest, the roomiest holes and displacements of the best, r²SCAN in our DFT code (PAW, 500 eV, Gaussian smearing of 0.1 eV) relaxed 35 to 0.02 eV/Å on a shifted 3×2 k-mesh, and gave the listed sites' values on 5×4. The slab has a dipole correction. Its two ends are held, at the distance that PET-MAD's relaxation or else the clean cell gave, unless r²SCAN's stress across it was over 0.3 GPa and so reset that. HSE06, also in our DFT code, ran on the whole cell at r²SCAN's structures. Its value is its difference from r²SCAN on 3×2, added to r²SCAN's. Taking that on 2×2 instead moves the energies and shifts that are given by up to 0.03 eV. For 3 of HSE06's sites our DFT code warned that a state with a gap or unpaired electrons might lie lower, which wasn't pursued. Band edges are the bulk crystal's in the same functional, placed in the cell by the potential at its atoms. For the lower density, only each region's lowest site, and any undistorted rival of a distorted one, were relaxed again by r²SCAN in a wider cell, with spin where they had it and values on 2×3. The meshes leave a change of under about 0.03 eV between the densities unresolved. A site has spin only where a moment is given. Nothing has spin–orbit coupling.", "check_against_measurements": "This method failed its check against measurements: r²SCAN missed 14 segregation and partition energies at silicides and germanides by 0.46 eV (root mean square), against 0.28 eV for guessing zero, though nearly all of those rest on one study each and about half weren't at equilibrium. Its shifts at the lowest site missed 22 measured changes in the effective barrier, mostly at unknown densities of dopant, by 0.26 eV, against 0.29 eV for guessing no change, and had the right sign for only 11 of the 15 that were 0.1 eV or more. No measurement tested the segregation energy from the semiconductor's interior, which site is lowest, the barriers themselves, or any value in HSE06 or at the lower density.", "numerical_checks": "In 24 cases at contacts, r²SCAN single points in VASP came within 0.08 eV of our DFT code's for one segregation energy each and any shift, and a finer k-mesh moved those by up to 0.04 eV. A longer search found no lower site for that energy but for a form of Se in Si that only a dense sheet can take. A slab thinner by a fifth moved four dopants' energies at one contact by up to 0.07 eV from the semiconductor's interior and 0.13 eV from the metal's.", "limits": "This is one ordered interface at 0 K, with one dopant atom in each cell. It has no steps, dislocations, vacancies, clusters or second phases, which can dominate a real sample, and nothing tests whether so much of the dopant would dissolve.", "interface": "Calculated figures here are r²SCAN's, unless another method is named. NiSi (MnP type, space group Pnma, with a = 5.11, b = 3.35 and c = 5.57 Å before straining) is laid with its (001) face on Si(001), and its [2 1 0] direction along the semiconductor's [0 1 0]. The semiconductor has r²SCAN's own lattice, and the contact is strained to fit it, by +1.3% along that direction and +2.7% across it, with a shear strain of 0.5%. That leaves it under a mean tension of 3.5 GPa, which a relaxed film lacks. That stress lowers a dopant's energy inside the contact by about 0.11 eV for each 5 Å³ that it adds, and does the opposite for one that shrinks the crystal. This orientation was picked because it fits a small cell, and needn't be the one in which a real film grows. The Si ends in a plane of 5 Si (a whole one has 6), with 1 bond between those atoms. The next plane has 1 Ni, and the one over it 6 Si. At the interface, 1 Si and 1 Ni lie off the contact's own sites, and are counted with it. The bonds from the semiconductor to the contact, up to 1.2 times the sum of the covalent radii, are 8 Si–Ni of 2.30 to 2.79 Å and 7 Si–Si of 2.32 to 2.61 Å. The slab has 30 Å of the semiconductor under 17 Å of the contact. The contact's far face is held on the strained crystal's sites, and is bare. Hydrogen closes every bond of the semiconductor's far face. The learned potential PET-MAD searched over where each crystal ends and how the two lie, with single atoms of Ni and Si added or removed, and r²SCAN relaxed 10 of its lowest structures. The lowest of those was taken. Short anneals with that potential then found no lower arrangement of the same atoms, and in r²SCAN another is only 0.07 eV higher. The search may have missed a lower structure, and kept only abrupt ones, so any mixing or further reaction of the two crystals is left out. The structure wasn't compared with a measured one.", "definitions": "The segregation energy is that of the cell with F on the lowest site found at the interface, less that with it on the lowest found in one side's interior, both as an interstitial. It is negative where the dopant prefers the interface, which reaches from about 3.4 Å under the boundary to 3.7 Å over it. The boundary is the height at which Si, below, meets NiSi. The energies in sites count from that lowest site at the interface. Every cell is neutral and has one dopant, so in an interior too the dopants form a sheet. Its carriers can pass to the other side, 1 to 2 nm away, so that reference isn't a bulk crystal's at a set Fermi level. The shift is the doped cell's barrier for electrons less the clean cell's, from the electrostatic potential at the deep atoms of each side, so that it includes any band bending in the first 1 to 2 nm. The barrier for holes changes by as much the other way. A barrier lies between the Fermi level and a band edge of bulk Si, and is negative where the Fermi level is in that band. F was also tried in place of Ni or Si, with DFT only where the potential put that near the lowest. Sites that replace different atoms are compared at the chemical potentials that the crystals Si and NiSi set.", "warnings": ["In r²SCAN the fit leaves NiSi under a mean tension of 3.5 GPa, which can move a misfitting dopant's energy there by tenths of an eV from a relaxed film's.", "Some of these results are doubtful; see the notes after them."], "dopant_density_in_1e14_per_cm2": 1.12, "segregation_energy_eV": {"from the interior of Si": {"r2SCAN": -2.06, "HSE06": -2.06}, "from the interior of NiSi": {"r2SCAN": -3.46, "HSE06": -3.66}}, "electron_barrier_shift_eV": {"r2SCAN": 0.03, "HSE06": 0.02}, "lowest_site_at_the_interface": {"relaxed_in": "r2SCAN", "place": "the interface", "sort": "as an interstitial", "height_over_the_boundary_A": 0.0, "neighbours": "1 Si at 1.63 Å", "largest_move_of_another_atom_A": 0.9}, "partition_energy_eV": {"inside NiSi less inside Si": {"r2SCAN": 1.4, "HSE06": 1.6}}, "barriers_eV": {"r2SCAN": {"clean": {"for electrons": 0.67, "for holes": 0.11}, "doped": {"for electrons": 0.7, "for holes": 0.08}}, "HSE06": {"clean": {"for electrons": 0.9, "for holes": 0.25}, "doped": {"for electrons": 0.92, "for holes": 0.23}}}, "at_a_lower_density_in_r2SCAN": {"dopant_density_in_1e14_per_cm2": 0.56, "segregation_energy_eV": {"from the interior of Si": -1.94, "from the interior of NiSi": -3.45}, "electron_barrier_shift_eV": 0.02, "neighbours_at_the_interface": "1 Si at 1.64 Å"}, "over_all_sorts_of_site_in_r2SCAN": {"lowest_sort": {"at the interface": "as an interstitial", "inside Si": "as an interstitial", "inside NiSi": "in place of Ni"}, "segregation_energy_eV": {"from the interior of Si": -2.06, "from the interior of NiSi": -3.1}, "electron_barrier_shift_eV": 0.03}, "sites": [{"relaxed_in": "r2SCAN", "place": "the interior of Si", "sort": "as an interstitial", "height_over_the_boundary_A": -17.2, "neighbours": "2 Si at 1.76 Å", "counts_as_the_interface": false, "energy_eV": {"r2SCAN": 2.06, "HSE06": 2.06}, "raises_the_upper_ends_levels_against_the_lowers_by_eV": {"r2SCAN": 0.77}}, {"relaxed_in": "r2SCAN", "place": "the interface", "sort": "as an interstitial", "height_over_the_boundary_A": -0.7, "neighbours": "1 Si at 1.65 Å", "largest_move_of_another_atom_A": 1.3, "counts_as_the_interface": true, "energy_eV": {"r2SCAN": 0.02, "HSE06": -0.04}, "electron_barrier_shift_eV": {"r2SCAN": -0.1, "HSE06": -0.12}}, {"relaxed_in": "r2SCAN", "place": "the interface", "sort": "as an interstitial", "height_over_the_boundary_A": -0.6, "neighbours": "1 Si at 1.64 Å", "largest_move_of_another_atom_A": 0.9, "counts_as_the_interface": true, "energy_eV": {"r2SCAN": 0.24}, "electron_barrier_shift_eV": {"r2SCAN": -0.09}}, {"relaxed_in": "r2SCAN", "place": "the interface", "sort": "as an interstitial", "height_over_the_boundary_A": -0.6, "neighbours": "2 Si at 1.80 to 1.85 Å", "largest_move_of_another_atom_A": 0.6, "counts_as_the_interface": true, "energy_eV": {"r2SCAN": 0.14}, "electron_barrier_shift_eV": {"r2SCAN": -0.12}}, {"relaxed_in": "r2SCAN", "place": "the interface", "sort": "as an interstitial", "height_over_the_boundary_A": 0.0, "neighbours": "1 Si at 1.63 Å", "largest_move_of_another_atom_A": 0.9, "counts_as_the_interface": true, "energy_eV": {"r2SCAN": 0.0, "HSE06": 0.0}, "electron_barrier_shift_eV": {"r2SCAN": 0.03, "HSE06": 0.02}}, {"relaxed_in": "r2SCAN", "place": "the interior of NiSi", "sort": "in place of Ni", "height_over_the_boundary_A": 6.9, "neighbours": "2 Si at 1.80 to 1.84 Å", "replaces_atom": 225, "moved_off_that_site_A": 1.2, "counts_as_the_interface": false, "energy_eV": {"r2SCAN": 3.1}}, {"relaxed_in": "r2SCAN", "place": "the interior of NiSi", "sort": "as an interstitial", "height_over_the_boundary_A": 7.2, "neighbours": "1 Si at 1.65 Å and 2 Ni at 2.03 to 2.10 Å", "largest_move_of_another_atom_A": 0.8, "counts_as_the_interface": false, "energy_eV": {"r2SCAN": 3.46, "HSE06": 3.66}}], "change_in_an_electrons_potential_energy": {"about": "In r²SCAN, with the dopant on that lowest site: the median over the other atoms in slices of 4 Å, against the deep atoms of Si.", "height_over_the_boundary_A": [-29, -26, -22, -18, -14, -10, -5, -2, 2, 6, 10, 14, 16], "eV": [0.0, 0.0, 0.0, 0.0, 0.0, 0.0, -0.01, -0.01, -0.06, -0.02, -0.02, -0.03, -0.03]}, "structures": {"about": "Cartesian positions in Å, both relaxed in r²SCAN. The doped one has the lowest site at the interface, and began from PET-MAD's relaxed structure. Atoms count from 1.", "cell": [[3.8496, 7.6993, 0.0], [-7.6993, 7.6993, 0.0], [0.0, 0.0, 60.9708]], "boundary_z": 37.75, "held_atoms": [1, 2, 9, 10, 17, 18, 25, 26, 33, 34, 41, 42, 49, 50, 51, 52, 53, 54, 55, 56, 57, 58, 59, 60, 204, 205, 206, 207, 220, 221, 222, 223, 236, 237, 238, 239, 252, 253, 254, 255, 268, 269, 270, 271], "clean": ["Si 3.535 7.681 7.873", "Si 0.033 1.907 9.158", "Si -5.745 5.756 10.518", "Si -5.783 7.681 11.877", "Si -0.008 11.530 13.237", "Si -3.854 5.755 14.597", "Si 1.920 9.605 15.958", "Si -1.929 3.830 17.319", "Si -0.315 3.832 7.873", "Si 0.033 5.756 9.159", "Si -5.746 9.605 10.518", "Si 1.917 3.831 11.877", "Si -3.858 7.680 13.237", "Si -3.854 9.605 14.598", "Si -1.929 5.755 15.958", "Si -1.929 7.679 17.318", "Si -0.315 7.681 7.873", "Si 0.033 9.606 9.159", "Si 1.954 5.756 10.518", "Si 1.917 7.681 11.877", "Si -3.858 11.530 13.237", "Si -3.854 13.454 14.597", "Si -1.929 9.605 15.958", "Si -1.929 11.529 17.319", "Si -0.315 11.531 7.873", "Si -3.817 5.756 9.159", "Si -1.896 1.906 10.518", "Si -1.933 3.831 11.877", "Si 3.842 7.680 13.237", "Si -0.005 1.906 14.597", "Si -1.930 13.454 15.958", "Si -5.779 7.679 17.318", "Si -4.165 7.681 7.873", "Si -3.817 9.606 9.159", "Si -1.896 5.756 10.518", "Si -1.933 7.681 11.877", "Si -0.008 3.831 13.237", "Si -0.005 5.755 14.597", "Si -5.779 9.605 15.958", "Si -5.779 11.529 17.319", "Si -4.164 11.531 7.873", "Si -3.816 13.456 9.159", "Si -1.896 9.605 10.518", "Si -1.933 11.530 11.877", "Si -0.008 7.680 13.237", "Si -0.005 9.605 14.598", "Si 1.920 5.755 15.958", "Si 1.920 7.679 17.318", "H 2.062 7.680 7.670", "H -7.448 7.681 6.500", "H 0.252 3.832 6.500", "H -1.788 3.831 7.670", "H -1.788 7.683 7.670", "H 0.252 7.680 6.501", "H -1.788 11.531 7.670", "H -3.599 3.832 6.500", "H -5.638 7.681 7.670", "H -3.597 7.682 6.500", "H -5.637 11.531 7.671", "H -3.597 11.531 6.501", "Si -3.854 15.378 18.679", "Si -0.004 1.904 20.039", "Si -1.928 13.454 21.402", "Si -5.778 7.680 22.763", "Si -0.003 11.527 24.118", "Si -3.856 5.751 25.477", "Si 1.924 9.603 26.849", "Si -1.931 3.830 28.212", "Si -3.853 15.369 29.562", "Si -0.005 3.830 18.680", "Si -0.004 5.755 20.040", "Si -5.779 9.603 21.399", "Si -5.778 11.527 22.759", "Si -3.853 7.681 24.125", "Si -3.852 9.607 25.487", "Si -1.932 5.746 26.836", "Si -1.925 7.673 28.185", "Si -0.009 3.836 29.577", "Si -0.004 7.679 18.678", "Si -0.004 9.603 20.039", "Si 1.921 5.755 21.402", "Si 1.921 7.679 22.764", "Si -3.852 11.526 24.119", "Si -3.852 13.449 25.479", "Si -1.923 9.611 26.846", "Si -1.925 11.536 28.213", "Si -0.003 7.657 29.543", "Si -0.004 11.529 18.680", "Si -3.854 5.755 20.040", "Si 1.921 9.602 21.400", "Si -1.928 3.829 22.758", "Si -3.853 15.379 24.125", "Si -0.003 1.907 25.485", "Si -1.929 13.452 26.841", "Si -5.780 7.679 28.197", "Si -0.003 11.531 29.582", "Si -3.854 7.679 18.678", "Si -3.854 9.603 20.039", "Si -1.929 5.756 21.401", "Si -1.928 7.680 22.763", "Si -0.004 3.827 24.118", "Si -0.004 5.748 25.481", "Si -5.779 9.610 26.848", "Si -5.777 11.531 28.218", "Si -3.848 7.685 29.541", "Si -3.854 11.529 18.680", "Si -3.853 13.454 20.041", "Si -1.929 9.602 21.399", "Si -1.928 11.526 22.758", "Si -0.003 7.679 24.126", "Si 0.000 9.606 25.484", "Si 1.923 5.744 26.839", "Si 1.926 7.666 28.195", "Si -3.847 11.535 29.580", "Si -0.022 1.896 30.914", "Si -5.741 5.768 32.292", "Si -5.772 7.706 33.649", "Si 0.009 11.466 35.071", "Si -4.063 5.712 36.398", "Si -1.727 1.905 37.974", "Si -0.002 5.762 30.946", "Si -5.784 9.593 32.247", "Si -5.773 11.502 33.606", "Si -3.907 7.696 35.088", "Si -3.691 9.689 36.354", "Si -2.002 5.783 37.556", "Si -0.018 9.568 30.900", "Si 1.926 5.772 32.310", "Si 1.911 7.706 33.685", "Si -3.771 11.503 34.866", "Si -3.848 13.397 36.214", "Si -2.267 7.785 38.707", "Si -3.834 5.784 30.920", "Si 1.890 9.587 32.263", "Si -1.997 3.822 33.589", "Si 0.010 0.012 35.015", "Si 0.012 1.956 36.363", "Si -2.168 13.195 37.837", "Si -3.844 9.594 30.916", "Si -1.930 5.791 32.313", "Si -1.928 7.685 33.750", "Si -0.072 3.782 34.877", "Si -0.032 5.691 36.228", "Si -5.747 10.341 37.471", "Si -3.840 13.460 30.950", "Si -1.921 9.555 32.285", "Si -1.840 11.497 33.589", "Si 0.027 7.764 35.120", "Si 0.037 9.645 36.636", "Si 1.928 5.040 37.331", "Ni -5.861 9.662 39.691", "Ni 0.779 4.334 40.373", "Si -3.802 9.717 38.960", "Si -4.628 11.447 40.749", "Ni -2.969 8.458 42.410", "Ni -4.143 10.689 43.003", "Si -5.232 9.022 41.822", "Si 1.263 3.597 43.589", "Ni -0.466 6.515 39.768", "Ni -1.244 9.086 40.318", "Si 1.891 6.129 39.381", "Si 0.825 8.195 40.809", "Ni 2.346 5.218 42.394", "Ni 1.210 7.523 43.044", "Si 0.089 5.824 41.917", "Si -1.030 8.241 43.635", "Ni -2.566 11.567 39.612", "Ni -3.786 13.638 40.447", "Si -0.415 10.983 39.132", "Si -5.179 5.426 40.746", "Ni 0.052 9.830 42.382", "Ni -1.050 12.223 43.012", "Si -2.165 10.650 41.739", "Si -3.324 12.884 43.521", "Ni 2.879 8.185 39.696", "Ni -2.376 2.676 40.278", "Si -6.408 7.429 39.241", "Si -0.033 2.162 40.918", "Ni -6.016 6.835 42.350", "Ni 0.485 1.402 43.096", "Si 3.219 7.462 41.904", "Si -1.842 2.031 43.618", "Ni -3.042 5.229 39.689", "Ni -4.279 7.652 40.189", "Si -1.078 4.114 39.054", "Si -2.252 6.872 41.066", "Ni -0.762 3.649 42.432", "Ni -1.870 5.993 43.142", "Si -2.930 4.332 41.829", "Si -4.090 6.748 43.606", "Ni -1.899 9.864 37.856", "Ni -5.660 9.812 45.120", "Ni 0.883 4.401 45.786", "Si -3.396 9.184 44.576", "Si -4.540 11.441 46.317", "Ni -2.997 8.345 47.832", "Ni -5.662 9.812 50.557", "Ni 0.883 4.413 51.214", "Ni -4.153 10.652 48.504", "Si -3.394 9.131 50.017", "Si -5.266 9.025 47.302", "Si 1.271 3.621 49.037", "Si -4.553 11.446 51.802", "Ni -3.007 8.348 53.259", "Ni -4.162 10.658 53.937", "Si -5.272 9.029 52.725", "Si 1.272 3.640 54.471", "Ni -0.269 6.713 45.117", "Ni -1.424 9.052 45.796", "Si 1.985 6.023 44.569", "Si 0.834 8.346 46.332", "Ni 2.389 5.254 47.828", "Ni -0.272 6.728 50.559", "Ni -1.425 9.032 51.223", "Ni 1.233 7.555 48.509", "Si 1.997 6.041 50.020", "Si 0.123 5.926 47.297", "Si -1.034 8.247 49.049", "Si 0.834 8.366 51.802", "Ni 2.382 5.269 53.259", "Ni 1.227 7.579 53.937", "Si 0.117 5.949 52.725", "Si -1.038 8.259 54.471", "Ni -2.580 11.380 45.085", "Ni -3.731 13.657 45.746", "Si -0.329 10.685 44.543", "Si -1.472 12.988 46.323", "Ni 0.073 9.875 47.836", "Ni -2.580 11.353 50.559", "Ni -3.732 13.654 51.218", "Ni -1.078 12.191 48.509", "Si -0.315 10.665 50.019", "Si -2.190 10.575 47.287", "Si -3.342 12.871 49.044", "Si -1.473 12.986 51.803", "Ni 0.073 9.888 53.259", "Ni -1.082 12.198 53.937", "Si -2.192 10.569 52.725", "Si -3.347 12.879 54.471", "Ni 2.803 8.238 45.111", "Ni -2.222 2.855 45.793", "Si -6.454 7.588 44.573", "Si 0.059 2.181 46.320", "Ni -6.080 6.805 47.826", "Ni 2.806 8.269 50.560", "Ni -2.194 2.874 51.222", "Ni 0.459 1.401 48.505", "Si -6.474 7.587 50.016", "Si 3.204 7.461 47.295", "Si -1.810 2.081 49.048", "Si 0.065 2.207 51.802", "Ni -6.087 6.809 53.259", "Ni 0.458 1.419 53.937", "Si 3.197 7.489 52.725", "Si -1.807 2.100 54.471", "Ni -3.364 5.193 45.120", "Ni -4.494 7.520 45.782", "Si -1.099 4.472 44.618", "Si -2.240 6.822 46.326", "Ni -0.705 3.707 47.825", "Ni -3.352 5.193 50.558", "Ni -4.503 7.495 51.216", "Ni -1.845 6.022 48.505", "Si -1.086 4.501 50.016", "Si -2.967 4.398 47.293", "Si -4.109 6.712 49.042", "Si -2.245 6.828 51.801", "Ni -0.697 3.729 53.259", "Ni -1.852 6.039 53.937", "Si -2.962 4.410 52.725", "Si -4.117 6.719 54.471"], "doped": ["Si 3.535 7.681 7.800", "Si 0.033 1.907 9.085", "Si -5.745 5.746 10.446", "Si -5.781 7.669 11.805", "Si -0.006 11.510 13.165", "Si -3.851 5.733 14.525", "Si 1.925 9.575 15.887", "Si -1.924 3.798 17.248", "Si -0.315 3.832 7.800", "Si 0.033 5.756 9.086", "Si -5.746 9.596 10.445", "Si 1.919 3.819 11.804", "Si -3.855 7.661 13.165", "Si -3.851 9.583 14.526", "Si -1.925 5.724 15.886", "Si -1.924 7.647 17.247", "Si -0.315 7.681 7.800", "Si 0.033 9.606 9.086", "Si 1.954 5.746 10.445", "Si 1.919 7.669 11.805", "Si -3.855 11.510 13.165", "Si -3.851 13.432 14.525", "Si -1.925 9.575 15.887", "Si -1.924 11.497 17.248", "Si -0.315 11.531 7.800", "Si -3.817 5.756 9.086", "Si -1.895 1.897 10.445", "Si -1.931 3.819 11.804", "Si 3.844 7.661 13.165", "Si -0.001 1.884 14.526", "Si -1.925 13.424 15.886", "Si -5.774 7.647 17.247", "Si -4.165 7.681 7.800", "Si -3.817 9.606 9.086", "Si -1.896 5.746 10.445", "Si -1.931 7.669 11.805", "Si -0.006 3.811 13.165", "Si -0.001 5.733 14.526", "Si -5.775 9.575 15.887", "Si -5.773 11.497 17.248", "Si -4.164 11.531 7.800", "Si -3.816 13.456 9.086", "Si -1.896 9.596 10.445", "Si -1.931 11.518 11.805", "Si -0.006 7.661 13.165", "Si -0.001 9.583 14.526", "Si 1.924 5.724 15.886", "Si 1.926 7.647 17.247", "H 2.062 7.680 7.597", "H -7.448 7.681 6.427", "H 0.252 3.832 6.427", "H -1.788 3.831 7.597", "H -1.788 7.683 7.597", "H 0.252 7.680 6.428", "H -1.788 11.531 7.597", "H -3.599 3.832 6.427", "H -5.638 7.681 7.597", "H -3.597 7.682 6.427", "H -5.637 11.531 7.598", "H -3.597 11.531 6.428", "Si -3.848 15.338 18.608", "Si 0.003 1.861 19.969", "Si -1.920 13.404 21.332", "Si -5.768 7.628 22.695", "Si 0.007 11.465 24.047", "Si -3.843 5.686 25.407", "Si 1.935 9.536 26.781", "Si -1.919 3.759 28.149", "Si -3.840 15.279 29.478", "Si 0.001 3.790 18.610", "Si 0.004 5.713 19.970", "Si -5.771 9.552 21.329", "Si -5.769 11.475 22.689", "Si -3.843 7.622 24.057", "Si -3.841 9.547 25.419", "Si -1.921 5.675 26.768", "Si -1.916 7.602 28.115", "Si 0.005 3.760 29.514", "Si 0.002 7.638 18.607", "Si 0.004 9.560 19.968", "Si 1.929 5.705 21.332", "Si 1.931 7.627 22.696", "Si -3.843 11.466 24.048", "Si -3.840 13.384 25.410", "Si -1.914 9.543 26.780", "Si -1.910 11.464 28.153", "Si 0.010 7.582 29.467", "Si 0.002 11.489 18.609", "Si -3.846 5.713 19.970", "Si 1.928 9.551 21.329", "Si -1.919 3.775 22.687", "Si -3.843 15.319 24.058", "Si 0.008 1.846 25.417", "Si -1.914 13.377 26.770", "Si -5.765 7.603 28.122", "Si 0.013 11.451 29.526", "Si -3.848 7.638 18.607", "Si -3.846 9.560 19.968", "Si -1.921 5.706 21.331", "Si -1.919 7.627 22.695", "Si 0.005 3.766 24.047", "Si 0.005 5.684 25.410", "Si -5.767 9.541 26.781", "Si -5.764 11.461 28.153", "Si -3.838 7.603 29.473", "Si -3.848 11.489 18.610", "Si -3.846 13.412 19.971", "Si -1.921 9.551 21.328", "Si -1.919 11.473 22.688", "Si 0.006 7.619 24.058", "Si 0.010 9.545 25.417", "Si 1.933 5.672 26.766", "Si 1.937 7.592 28.118", "Si -3.835 11.459 29.518", "Si -0.003 1.799 30.824", "Si -5.730 5.685 32.239", "Si -5.750 7.624 33.603", "Si 0.063 11.344 34.939", "Si -3.985 5.547 36.291", "Si -1.717 1.891 37.947", "Si 0.010 5.694 30.876", "Si -5.779 9.492 32.169", "Si -5.800 11.409 33.503", "Si -3.896 7.602 35.068", "Si -3.718 9.627 36.323", "Si -1.971 5.756 37.501", "Si 0.003 9.478 30.840", "Si 1.934 5.700 32.245", "Si 1.947 7.619 33.650", "Si -3.809 11.364 34.741", "Si -3.809 13.229 36.112", "Si -2.281 7.753 38.655", "Si -3.823 5.706 30.862", "Si 1.928 9.478 32.188", "Si -1.951 3.723 33.485", "Si 0.052 -0.086 34.994", "Si 0.035 1.893 36.326", "Si -2.057 12.336 37.452", "Si -3.832 9.510 30.847", "Si -1.913 5.718 32.250", "Si -1.920 7.605 33.706", "Si -0.063 3.704 34.826", "Si -0.001 5.629 36.162", "Si -5.747 10.324 37.476", "Si -3.827 13.385 30.888", "Si -1.910 9.461 32.215", "Si -1.835 11.399 33.515", "Si 0.043 7.699 35.068", "Si 0.052 9.597 36.575", "Si 1.961 5.005 37.279", "Ni -5.800 9.788 39.739", "Ni 0.771 4.360 40.371", "Si -3.760 9.680 38.975", "Si -4.609 11.542 40.743", "Ni -2.977 8.468 42.402", "Ni -4.140 10.717 43.021", "Si -5.235 9.065 41.846", "Si 1.267 3.627 43.573", "Ni -0.468 6.518 39.743", "Ni -1.324 9.104 40.269", "Si 1.930 6.090 39.334", "Si 0.760 8.212 40.811", "Ni 2.369 5.264 42.389", "Ni 1.201 7.544 43.045", "Si 0.088 5.849 41.904", "Si -1.037 8.258 43.631", "Ni -2.576 11.566 39.619", "Ni -3.726 13.724 40.397", "Si -0.399 10.982 39.192", "Si -5.227 5.511 40.652", "Ni 0.026 9.853 42.357", "Ni -1.058 12.235 42.986", "Si -2.185 10.661 41.742", "Si -3.316 12.914 43.533", "Ni 2.776 8.195 39.716", "Ni -2.347 2.698 40.280", "Si -6.484 7.670 39.287", "Si -0.035 2.176 40.892", "Ni -6.008 6.854 42.367", "Ni 0.478 1.426 43.088", "Si 3.215 7.485 41.903", "Si -1.853 2.051 43.600", "Ni -3.063 5.265 39.657", "Ni -4.301 7.698 40.214", "Si -1.069 4.122 39.024", "Si -2.258 6.878 41.047", "Ni -0.768 3.670 42.420", "Ni -1.874 6.015 43.128", "Si -2.940 4.361 41.802", "Si -4.096 6.759 43.610", "Ni -1.884 9.977 37.800", "Ni -5.664 9.834 45.116", "Ni 0.877 4.417 45.776", "Si -3.397 9.198 44.574", "Si -4.544 11.458 46.313", "Ni -2.998 8.358 47.829", "Ni -5.663 9.818 50.557", "Ni 0.882 4.415 51.213", "Ni -4.153 10.664 48.502", "Si -3.394 9.139 50.014", "Si -5.268 9.040 47.298", "Si 1.272 3.630 49.036", "Si -4.553 11.450 51.801", "Ni -3.007 8.349 53.259", "Ni -4.162 10.658 53.937", "Si -5.272 9.029 52.725", "Si 1.272 3.640 54.471", "Ni -0.274 6.728 45.113", "Ni -1.423 9.069 45.791", "Si 1.982 6.046 44.569", "Si 0.832 8.359 46.328", "Ni 2.387 5.266 47.828", "Ni -0.274 6.733 50.558", "Ni -1.425 9.038 51.220", "Ni 1.231 7.564 48.505", "Si 1.995 6.048 50.019", "Si 0.120 5.937 47.293", "Si -1.033 8.253 49.047", "Si 0.834 8.367 51.801", "Ni 2.382 5.269 53.259", "Ni 1.227 7.579 53.937", "Si 0.117 5.949 52.725", "Si -1.038 8.259 54.471", "Ni -2.580 11.398 45.086", "Ni -3.733 13.674 45.753", "Si -0.338 10.708 44.528", "Si -1.470 13.008 46.319", "Ni 0.072 9.887 47.833", "Ni -2.580 11.361 50.558", "Ni -3.732 13.657 51.220", "Ni -1.078 12.200 48.504", "Si -0.316 10.673 50.016", "Si -2.192 10.589 47.285", "Si -3.342 12.882 49.045", "Si -1.472 12.991 51.803", "Ni 0.073 9.888 53.259", "Ni -1.082 12.198 53.937", "Si -2.192 10.569 52.725", "Si -3.347 12.879 54.471", "Ni 2.796 8.261 45.104", "Ni -2.230 2.870 45.780", "Si -6.456 7.610 44.569", "Si 0.056 2.198 46.313", "Ni -6.081 6.817 47.830", "Ni 2.805 8.273 50.558", "Ni -2.194 2.877 51.220", "Ni 0.459 1.412 48.500", "Si -6.476 7.594 50.016", "Si 3.200 7.478 47.291", "Si -1.810 2.088 49.045", "Si 0.065 2.208 51.802", "Ni -6.087 6.809 53.259", "Ni 0.458 1.419 53.937", "Si 3.197 7.489 52.725", "Si -1.807 2.100 54.471", "Ni -3.360 5.209 45.113", "Ni -4.493 7.535 45.785", "Si -1.103 4.488 44.601", "Si -2.240 6.836 46.327", "Ni -0.705 3.717 47.823", "Ni -3.353 5.199 50.557", "Ni -4.502 7.501 51.216", "Ni -1.847 6.030 48.504", "Si -1.088 4.508 50.014", "Si -2.968 4.409 47.288", "Si -4.109 6.721 49.042", "Si -2.244 6.830 51.802", "Ni -0.697 3.729 53.259", "Ni -1.852 6.039 53.937", "Si -2.962 4.410 52.725", "Si -4.117 6.719 54.471", "F -6.160 7.355 37.717"]}, "notes_on_the_results": {"warnings": ["In r²SCAN a site at the interface is only 0.02 eV over the interface's lowest and gives a shift of −0.10 eV, so the shift hangs on which is taken.", "Inside NiSi, r²SCAN puts F 0.37 eV lower in place of Ni, so the main value from there isn't counted from its lowest site."]}, "run_times": ["r²SCAN relaxation in our DFT code, 45 runs (271 to 272 atoms): 325 to 1,352 s each on 16 vCPUs (AMD EPYC, Intel Xeon).", "search of the dopant's sites with the learned potential PET-MAD (271 atoms): 2,435 s on 16 vCPUs (AMD EPYC).", "r²SCAN single point in our DFT code, 12 runs (2 to 272 atoms): 3 to 356 s each on 16 vCPUs (AMD EPYC).", "r²SCAN relaxation in our DFT code, 2 runs (272 atoms): 468 to 1,051 s each on 32 vCPUs (AMD EPYC).", "r²SCAN single point in our DFT code, 13 runs (271 to 543 atoms): 340 to 2,090 s each on 32 vCPUs (AMD EPYC).", "HSE06 single point in our DFT code, 5 runs (271 to 272 atoms): 361 to 1,128 s each on 60 vCPUs (AMD EPYC, Intel Xeon).", "HSE06 single point in our DFT code, 5 runs (271 to 272 atoms): 362 to 532 s each on 32 vCPUs (AMD EPYC).", "r²SCAN relaxation in our DFT code, 4 runs (542 to 543 atoms): 796 to 1,847 s each on 60 vCPUs (AMD EPYC, Intel Xeon).", "r²SCAN band edges of a bulk crystal in our DFT code, 2 runs (2 atoms): 5 s each on 16 vCPUs (AMD EPYC).", "HSE06 band edges of a bulk crystal in our DFT code (2 atoms): 7 s on 16 vCPUs (AMD EPYC)."]}